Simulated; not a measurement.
{"formula": "YPaS3", "space_group": "Pnma", "property": "magnetic ground state among collinear orders", "method": {"name": "r²SCAN", "program": "dft", "known_error": "On compounds of Ce, Yb and the actinides in our tests, it told rightly whether a magnet has a net moment or is an antiferromagnet in 29 of 41, and gave moments to 30 of 43 that have no magnetic order. Its competing phases and elements may have used any of our builds. Put on one zero, their energies agreed within 0.13 meV per atom in nine of ten, but about one magnetic run in fifty ended in another state."}, "notes": ["The moments are spins alone, and a site's is that within a sphere whose radius is about 0.4 of its atom's shortest bond.", "The values with spin–orbit coupling rest on a further run, with no atom moved and the spins started along c. All the others leave it out.", "Few compounds of Pa have been made, so a missing competing phase is likelier than usual.", "A partly filled 5f shell has several states in r²SCAN, and a calculation can end in one that is up to 0.1 eV per atom above the lowest, with another gap and another ranking of the magnetic orders.", "The moments on protactinium are the spins alone, without the orbital moment, which opposes the spin and is usually as large or larger. The real moments on protactinium, and their order, may be quite different, or they may vanish.", "The fillings of the 5f orbitals in these states weren't compared, so some of the difference between them may not be a coupling of the spins.", "r²SCAN puts the filled 5f levels of protactinium too high and the empty ones too low, which can close a gap.", "r²SCAN can give a metal moments that are too large, or that the real one lacks, and can choose the wrong order."], "caution": "Some of these results are doubtful; see the notes after them.", "structure": {"cell": {"a": 7.406, "b": 3.891, "c": 15.083}, "sites": [["Y", "4c", 0.2393, 0.25, 0.0446], ["Pa", "4c", 0.377, 0.25, 0.7936], ["S", "4c", 0.1236, 0.25, 0.4317], ["S", "4c", 0.3439, 0.25, 0.2217], ["S", "4c", 0.4907, 0.25, 0.6074]], "relaxed_in": "r²SCAN", "starting_structure": "a calculated one from the Alexandria database"}, "values": {"magnetic_order": "antiferromagnetic", "kind_of_order_is_decided_in_this_method": true, "net_moment_μB_per_formula_unit": 0.0, "site_moments_μB": {"Y": [0.04, -0.04], "Pa": [1.01, -1.01]}, "with_spin_orbit": {"sizes_of_spin_moments_μB": {"Pa": 0.85}}, "without_it_on_the_same_k_points": {"sizes_of_spin_moments_μB": {"Pa": 1.01}}, "list_of_orders": [{"order": "the ground state's order (spins opposed in none of the Pa–Pa pairs at 3.89 Å, all at 3.93 Å, all at 5.53 Å and all at 6.78 Å)", "energy_meV_per_magnetic_atom": -19.7}, {"order": "spins opposed in none of the Pa–Pa pairs at 3.89 Å, all at 3.93 Å, all at 5.53 Å and none at 6.78 Å", "energy_meV_per_magnetic_atom": -19.5}, {"order": "spins opposed in none of the Pa–Pa pairs at 3.89 Å, half at 3.93 Å, half at 5.53 Å and all at 6.78 Å", "energy_meV_per_magnetic_atom": -15.9}, {"order": "spins opposed in none of the Pa–Pa pairs at 3.89 Å, half at 3.93 Å, half at 5.53 Å and none at 6.78 Å", "energy_meV_per_magnetic_atom": -14.7}, {"order": "parallel spins", "energy_meV_per_magnetic_atom": 0}]}, "ground_state": {"method": "r²SCAN", "program": "dft", "energy_above_hull_meV_per_atom": 21}, "notes_on_the_results": {"notes": ["By their coarse meshes of k-points, the list's energies can be several meV off.", "Spins are parallel out to 3.89 Å, and opposed in all of the Pa–Pa pairs at 3.93 Å and in all at 5.53 Å. The spins form alternating (001) layers, 1.3 to 6.2 Å apart. The pairs that S bridges at over 140° are Pa–S–Pa at 5.53 Å (160°), all opposed.", "This is the lowest state found from 11 collinear starts. The list's distances and energies, per Pa, are from rougher runs with fewer k-points, on the structure relaxed from parallel spins. With the two compared states relaxed and with the full k-points, this state lies 21 meV per Pa below parallel spins. The list leaves out further states, from −10.4 up."]}}